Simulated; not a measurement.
{"formula": "La8As3PSe4", "space_group": "R-3m", "property": "electric field gradients and quadrupole couplings", "method": {"name": "r²SCAN+rVV10", "program": "dft", "known_error": "In our tests on 74 crystals, 83 quadrupole couplings of various elements lay typically 10% from the measured ones, and within 25% four times in five, though small ones can be far off."}, "notes": ["The gradients are for atoms at rest. Vzz is the tensor's principal value of largest size. A coupling is the size of eQVzz/h, for the isotope's tabulated quadrupole moment Q (Stone, IAEA, INDC(NDS)-0833, 2021). A site's number counts its element's sites in the structure's order."], "caution": "Some of these results are doubtful; see the notes after them.", "values": {"sites": {"La1": {"Vzz_1e21_V_per_m2": 0.39, "asymmetry": 0.0, "isotope": "139La", "quadrupole_coupling_size_MHz": 1.94, "highest_NQR_line_MHz": 0.416}, "La2": {"Vzz_1e21_V_per_m2": 0.39, "asymmetry": 0.18, "isotope": "139La", "quadrupole_coupling_size_MHz": 1.93, "highest_NQR_line_MHz": 0.413}, "As": {"Vzz_1e21_V_per_m2": 1.09, "asymmetry": 0.06, "Vzz_axis": "along c", "isotope": "75As", "quadrupole_coupling_size_MHz": 8.19, "highest_NQR_line_MHz": 4.1}, "P": {"Vzz_1e21_V_per_m2": 0.46, "asymmetry": 0.0}, "Se1": {"Vzz_1e21_V_per_m2": -1.21, "asymmetry": 0.0}, "Se2": {"Vzz_1e21_V_per_m2": -1.04, "asymmetry": 0.31}}}, "structure": {"cell": {"a": 8.638, "c": 21.212}, "sites": [["La", "6c", 0, 0, 0.2473], ["La", "18h", 0.1648, 0.8352, 0.5797], ["As", "9d", 0.5, 0, 0.5], ["P", "3b", 0, 0, 0.5], ["Se", "3a", 0, 0, 0], ["Se", "9e", 0.5, 0, 0]], "relaxed_in": "r²SCAN+rVV10", "starting_structure": "a calculated one from the Alexandria database"}, "ground_state": {"method": "r²SCAN+rVV10", "program": "dft", "energy_above_hull_meV_per_atom": 1, "magnetic_order": "none"}, "notes_on_the_results": {"notes": ["Among the atoms of As, Vzz lies along 3 different directions.", "By Löwdin's projections, As's p orbital along the axis of Vzz holds 1.32 electrons, and the two across it 1.31 each on average. These counts move charge from anions to cations, so they compare only between sites with like neighbours, and to about 0.03 electron. In our tests an imbalance of under 0.2 electron followed the gradient poorly.", "At La1, La2, P, Se1 and Se2, a coarser mesh of k-points may change the gradient by up to a quarter, or by 0.04 × 10²¹ V/m² where it is small."]}, "run_times": {"this_property": ["r²SCAN+rVV10 single point with electric field gradients, 2 runs (16 atoms): 18 s (6×6×6 k-mesh) and 23 s (432 k-points) on 16 vCPUs (AMD EPYC).", "r²SCAN+rVV10 single point (16 atoms, 8×8×8 k-mesh): 41 s on 16 vCPUs (AMD EPYC).", "Together these used 22 vCPU-minutes."]}}